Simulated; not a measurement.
{"formula": "Li3TaS4", "space_group": "P-43m", "property": "spin–orbit splittings at the band edges", "method": {"name": "r²SCAN with spin–orbit coupling", "program": "dft", "known_error": "In our tests on 11 semiconductors with no atom heavier than tellurium, r²SCAN's split-off energies were typically 5% under the measured ones (in Carrier and Wei, arXiv:cond-mat/0403409), while its gaps are usually too narrow, and its spin splittings have had only one test against measurement (Sakano et al., arXiv:1205.3005)."}, "notes": ["The bands, and so the gap, were made self-consistent with spin–orbit coupling, with no atom moved.", "The remaining notes are on the crystal's structure and ground state.", "The gap in r²SCAN+rVV10 is typically 20 to 30% too narrow, by our tests."], "values": {"r²SCAN_gap_without_the_coupling_eV": 3.52, "r²SCAN_gap_with_the_coupling_eV": 3.51, "valence_top_at": "M", "conduction_bottom_at": "Γ", "valence_spin_splitting_meV": 0, "valence_spin_splitting_coefficient_α_eV_Å": "under 0.05", "conduction_spin_splitting_meV": 0}, "structure": {"cell": {"a": 6}, "sites": [["Li", "3c", 0, 0.5, 0.5], ["Ta", "1b", 0.5, 0.5, 0.5], ["S", "4e", 0.2817, 0.2817, 0.2817]], "relaxed_in": "r²SCAN+rVV10", "starting_structure": "a calculated one, made by putting other elements into a structure from the Materials Project or the Crystallography Open Database and relaxing it with the learned potential PET-OMat"}, "ground_state": {"method": "r²SCAN+rVV10", "program": "dft", "energy_above_hull_meV_per_atom": 101, "magnetic_order": "none"}, "notes_on_the_results": {"notes": ["Without the coupling, neither edge is a threefold level that lies clear of the other bands, so no split-off energy is given.", "Spins at the valence edge: the band's two branches lie within 1 meV of each other. Near M they have no splitting that is linear in k, or one with a coefficient under 0.05 eV Å. The fit gives about 0.018, which is too small to be resolved here.", "Spins at the conduction edge: the band's two branches lie within 1 meV of each other. At Γ the level is fourfold, or nearly, so no one linear coefficient describes it.", "The remaining notes are on the crystal's structure and ground state.", "The crystal lies 101 meV per atom above another structure of this formula, one built by analogy with a form of Li₃NbS₄, in space group I-43m."]}, "run_times": {"this_property": ["r²SCAN single point, 2 runs (8 atoms): 3 s (54 k-points) and 4 s (256 k-points) on 4 vCPUs (AMD EPYC).", "r²SCAN single point with band energies, 2 runs (8 atoms, 54 k-points): 5 s (bands at 10 k-points) and 10 s (bands at 19 k-points) on 4 vCPUs (AMD EPYC).", "r²SCAN+SOC single point with band energies (8 atoms, 54 k-points, with a search for the band edges over many further k-points): 10 s on 16 vCPUs (Intel Xeon).", "Together these used 4.1 vCPU-minutes."]}}